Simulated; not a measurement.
{"formula": "BaAg2SiSe2S2", "space_group": "C2", "property": "phonon spectrum", "method": {"name": "harmonic phonons by finite displacements in r²SCAN+rVV10", "program": "The DFT code for the forces and phonopy 4.13 for the dynamical matrices, with our own scripts for the force constants, their interpolation and the sums", "known_error": "In our tests of r²SCAN on insulators without moments, the highest optical frequency at Γ, without any longitudinal shift, was typically 1.3% from the measured one (91 crystals) and the entropy at 298 K 1.2% (62), with nine in ten within about 6 and 4%, but one soft polar mode was 30% too low. Those tests had phonopy's usual interpolation, and not this one, which hasn't been tested against measurement. It's least sure for the softest sound waves, which it can make too stiff or too soft, and so for the displacements, above all in layers, chains or molecules."}, "notes": ["The force constants are from frozen waves at 6 distinct wavevectors, on a superlattice that is at least 12 Å across.", "The LO–TO splitting is from Born charges and ε∞ found by perturbation theory with r²SCAN.", "The optical frequencies at Γ are without the shift of the longitudinal modes.", "The sums over the modes are given whether or not the crystal survives to each temperature, and leave out anharmonicity and thermal expansion.", "An instability between the calculated wavevectors could be missed, as could a weak one to a uniform strain.", "The Debye temperature is that of a Debye spectrum with the same mean frequency, and can lie far from the usual one, which rests on the sound waves.", "Wavevectors q are in the reciprocal axes of the conventional cell.", "The remaining notes are on the crystal's structure and ground state.", "r²SCAN+rVV10 puts Cu's and Ag's filled d levels too high, so such a compound's gap is typically 0.6 to 1.1 eV too narrow, and can close."], "values": {"has_imaginary_modes": false, "highest_frequency_cm-1": 530, "optical_frequencies_at_gamma_cm-1": [35, 40, 51, 52, 60, 78, 107, 108, 127, 127, 158, 161, 172, 182, 216, 254, 258, 308, 401, 482, 505], "highest_longitudinal_frequency_at_gamma_cm-1": 530, "frequencies_at_zone_boundary_cm-1": {"q = (1, 0, 0)": [30, 40, 43, 48, 58, 70, 77, 80, 88, 107, 110, 115, 123, 134, 167, 176, 193, 211, 242, 264, 312, 419, 492, 521], "q = (1/2, 1/2, 1/2)": [32, 34, 38, 45, 49, 52, 73, 80, 87, 96, 109, 115, 127, 143, 166, 179, 188, 216, 248, 257, 312, 414, 487, 516], "q = (1/2, 1/2, 0)": [34, 37, 44, 49, 56, 60, 63, 67, 94, 99, 111, 118, 127, 146, 163, 174, 188, 216, 246, 262, 311, 410, 490, 516], "q = (0, 0, 1/2)": [34, 37, 46, 50, 51, 52, 72, 79, 89, 91, 107, 118, 129, 135, 164, 183, 187, 223, 245, 253, 317, 424, 487, 508], "q = (1, 0, 1/2)": [34, 36, 47, 51, 52, 61, 78, 80, 85, 98, 100, 114, 116, 148, 168, 180, 184, 211, 246, 267, 308, 405, 487, 525]}, "dispersion_cm-1": {"(ζ, 0, 0)": {"ζ = 0": [0, 0, 0, 35, 40, 51, 53, 60, 77, 107, 121, 127, 134, 159, 161, 176, 182, 221, 254, 258, 308, 411, 482, 519], "ζ = 1/4*": [18, 21, 30, 36, 44, 52, 58, 58, 81, 108, 116, 124, 133, 152, 163, 177, 183, 220, 251, 260, 309, 412, 484, 519], "ζ = 1/2*": [30, 32, 37, 42, 53, 56, 61, 78, 86, 103, 116, 120, 127, 140, 164, 178, 187, 217, 247, 262, 310, 415, 487, 519], "ζ = 3/4*": [31, 37, 42, 46, 57, 64, 72, 83, 88, 104, 114, 118, 126, 130, 166, 177, 190, 213, 244, 263, 312, 418, 491, 520], "ζ = 1": [30, 40, 43, 48, 58, 70, 77, 80, 88, 107, 110, 115, 123, 134, 167, 176, 193, 211, 242, 264, 312, 419, 492, 521]}, "(0, ζ, 0)": {"ζ = 0": [0, 0, 0, 36, 40, 51, 52, 60, 89, 108, 117, 127, 134, 158, 162, 172, 182, 216, 254, 261, 309, 401, 501, 505], "ζ = 1/4*": [23, 25, 35, 41, 43, 52, 56, 60, 85, 107, 115, 127, 130, 154, 163, 172, 184, 214, 252, 261, 310, 403, 499, 508], "ζ = 1/2*": [34, 37, 41, 46, 56, 61, 64, 73, 80, 105, 114, 120, 126, 143, 165, 172, 188, 212, 247, 261, 312, 410, 495, 513], "ζ = 3/4*": [32, 40, 44, 50, 53, 69, 75, 78, 87, 106, 109, 123, 127, 129, 167, 175, 192, 211, 244, 262, 312, 416, 492, 519], "ζ = 1": [30, 40, 43, 48, 58, 70, 77, 80, 88, 107, 110, 115, 123, 134, 167, 176, 193, 211, 242, 264, 312, 419, 492, 521]}, "(0, 0, ζ)": {"ζ = 0": [0, 0, 0, 35, 40, 51, 52, 61, 77, 107, 118, 127, 131, 161, 161, 173, 182, 219, 258, 259, 308, 424, 482, 506], "ζ = 1/8*": [15, 18, 30, 36, 42, 50, 56, 61, 78, 106, 115, 127, 131, 155, 162, 170, 187, 220, 256, 258, 310, 424, 483, 506], "ζ = 1/4*": [27, 31, 37, 45, 49, 58, 61, 65, 76, 104, 110, 126, 130, 143, 163, 174, 190, 221, 252, 256, 313, 424, 484, 507], "ζ = 3/8*": [34, 35, 41, 49, 50, 60, 70, 70, 83, 100, 106, 121, 129, 136, 164, 179, 190, 223, 247, 254, 316, 424, 486, 508], "ζ = 1/2": [34, 37, 46, 50, 51, 52, 72, 79, 89, 91, 107, 118, 129, 135, 164, 183, 187, 223, 245, 253, 317, 424, 487, 508]}}, "density_of_states": {"bin_width_cm-1": 40, "percent_of_modes": [10, 23, 15, 10, 12, 4, 8, 4, 0, 0, 4, 0, 7, 1]}, "mean_frequency_cm-1": 170, "mean_frequency_by_element_cm-1": {"Ag": 70, "Ba": 81, "Si": 376, "Se": 142, "S": 237}, "debye_temperature_of_the_mean_frequency_K": 326, "widest_gap_cm-1": 84, "branch_groups": [{"branches": 17, "range_cm-1": [0, 193], "kinetic_energy_percent": {"Ag": 34, "Se": 30, "Ba": 18, "S": 15}}, {"branches": 1, "range_cm-1": [211, 223], "kinetic_energy_percent": {"S": 57, "Si": 20, "Se": 19}}, {"branches": 2, "range_cm-1": [240, 267], "kinetic_energy_percent": {"S": 78, "Se": 12}}, {"branches": 1, "range_cm-1": [307, 317], "kinetic_energy_percent": {"S": 58, "Se": 23, "Si": 17}}, {"branches": 1, "range_cm-1": [401, 425], "kinetic_energy_percent": {"Si": 83, "Se": 15}}, {"branches": 2, "range_cm-1": [482, 530], "kinetic_energy_percent": {"Si": 62, "S": 37}}], "zero_point_energy_meV_per_atom": 31.6, "vibrational_free_energy_meV_per_atom": {"50 K": 30, "100 K": 24, "200 K": -1, "298 K": -37, "600 K": -187, "1000 K": -446}, "vibrational_entropy_J_per_K_mol_atoms": {"50 K": 7.6, "100 K": 16.9, "200 K": 30.1, "298 K": 38.9, "600 K": 55.6, "1000 K": 68.2}, "isochoric_heat_capacity_J_per_K_mol_atoms": {"50 K": 10.4, "100 K": 16.5, "200 K": 21.3, "298 K": 23.0, "600 K": 24.4, "1000 K": 24.7}, "isochoric_specific_heat_at_298_K_J_per_g_K": 0.305, "mean_on_site_force_constant_N_per_m": {"Ag": 49, "Ba": 62, "Si": 270, "Se": 124, "S": 134}, "rms_displacement_along_one_axis_at_298_K_Å": {"Ag": 0.177, "Ba": 0.114, "Si": 0.098, "Se": 0.111, "S": 0.114}, "rms_displacement_along_one_axis_at_0_K_Å": {"Ag": 0.056, "Ba": 0.042, "Si": 0.049, "Se": 0.045, "S": 0.055}, "rms_displacement_by_axis_at_298_K_Å": {"Ag": {"a": 0.195, "b": 0.162, "c": 0.134}, "Ba": {"a": 0.109, "b": 0.113, "c": 0.124}, "Si": {"a": 0.098, "b": 0.098, "c": 0.094}, "Se": {"a": 0.114, "b": 0.11, "c": 0.105}, "S": {"a": 0.112, "b": 0.11, "c": 0.106}}}, "structure": {"cell": {"a": 10.512, "b": 7.022, "c": 6.848, "beta": 129.98}, "sites": [["Ag", "4c", 0.1968, 0, 0.2116], ["Ba", "2a", 0, 0.4939, 0], ["Si", "2b", 0, 0.017, 0.5], ["Se", "4c", 0.1518, 0.817, 0.8416], ["S", "4c", 0.1547, 0.1906, 0.4742]], "relaxed_in": "r²SCAN+rVV10", "starting_structure": "a calculated one from the Open Quantum Materials Database"}, "ground_state": {"method": "r²SCAN+rVV10", "program": "dft", "energy_above_hull_meV_per_atom": 12, "magnetic_order": "none"}, "notes_on_the_results": {"notes": ["For the interpolation, each force constant, apart from the dipoles' part, which is summed by Ewald's method, is shared among its pair's periodic images, with weights that fall as the seventh power of their distance, and the shares are then adjusted to meet Born and Huang's conditions of rotational invariance and zero stress. That leaves the modes at the superlattice's own wavevectors as they were calculated.", "The zone's boundary is listed only where a wave doubles the cell. The softest mode there has 100% of its kinetic energy on Ag. Ag moves furthest.", "The dispersion's lines are in the reciprocal axes of the conventional cell, and run from Γ up to the wave that doubles the primitive cell. A point with * is interpolated, which is least sure for the lowest branches, and can make a real mode imaginary, or an imaginary one real. At ζ = 0 the longitudinal modes have their shift for that direction."]}, "run_times": {"this_property": ["r²SCAN+rVV10 single point, 114 runs: from 11 s (8 atoms, 288 k-points) to 1.7 min (16 atoms, 144 k-points) on 16 vCPUs, summing to 60 min.", "r²SCAN DFPT permittivity and Born charges with their ground state (8 atoms, 5×5×5 k-mesh, further k-points of its own for the field's response): 51 s on 16 vCPUs (Intel Xeon).", "phonopy, phonon spectrum and thermal properties from given force constants (8 atoms): 3 s on 4 vCPUs (AMD EPYC).", "phonopy, phonon spectrum and thermal properties from given force constants (8 atoms): 16 s on 1 vCPU (Intel Xeon).", "phonopy, phonon density of states from given force constants (8 atoms): 7 s on 1 vCPU (Intel Xeon).", "phonopy, phonon dispersion from given force constants (8 atoms): 1 s on 1 vCPU (Intel Xeon).", "Together these used 16 vCPU-hours."]}}